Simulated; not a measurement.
{"series": "Responses to fields and strains: Al0.67Sc0.33N with n B on cation sites, in a cell of 48 formula units, as a film at 0% strain", "what_changes": "the number n", "about": "These values are gathered from the members' own records, and the series may have further members that aren't given here. A pair of members is compared in the methods that have both. The methods disagree on it if two put it in opposite orders, each by more than any stated margin, and it's otherwise too close to tell if one is within that margin. Signs are counted likewise. A percentage is null where the mean size is within the margin. Agreement between methods doesn't show that they're right.", "quantities": [{"quantity": "the wurtzite phase's static permittivity along c", "methods_and_checks": ["DFT, for one domain at 0 K, from structures that the learned potential PET-MAD proposed. Each functional has its own relaxations. Against measurements, the static permittivity of stress-free cells in r²SCAN+rVV10 had errors of −35 to +15% (9 values) in AlN and its alloys."], "members": [{"member": "n = 0 (Al32Sc16N48)", "r²SCAN+rVV10": 12.93, "r²SCAN": 12.89, "PBEsol": 13.91, "LDA": 13.77}, {"member": "n = 4 (Al28Sc16B4N48)", "r²SCAN+rVV10": 16.86, "r²SCAN": 16.5, "PBEsol": 18.37, "LDA": 18.35}, {"member": "n = 8 (Al24Sc16B8N48)", "r²SCAN+rVV10": 16.51, "r²SCAN": 16.55, "PBEsol": 18.04, "LDA": 17.74}], "agreement": {"margin": 0.05, "all methods": {"on_each_member's_sign": {"agree": 3, "disagree": 0}, "on_each_pair's_order": {"agree": 2, "disagree": 0, "too_close_to_tell": 1}}, "r²SCAN against r²SCAN+rVV10": {"on_each_member's_sign": {"agree": 3, "disagree": 0}, "on_each_pair's_order": {"agree": 2, "disagree": 0, "too_close_to_tell": 1}, "mean_difference": -0.12, "mean_absolute_difference_as_percent_of_the_mean_size": 1.0, "mean_absolute_difference_in_changes_between_members_as_percent_of_their_mean_size": 10.2}, "PBEsol against r²SCAN+rVV10": {"on_each_member's_sign": {"agree": 3, "disagree": 0}, "on_each_pair's_order": {"agree": 3, "disagree": 0}, "mean_difference": 1.34, "mean_absolute_difference_as_percent_of_the_mean_size": 8.7, "mean_absolute_difference_in_changes_between_members_as_percent_of_their_mean_size": 14.0}, "LDA against r²SCAN+rVV10": {"on_each_member's_sign": {"agree": 3, "disagree": 0}, "on_each_pair's_order": {"agree": 3, "disagree": 0}, "mean_difference": 1.19, "mean_absolute_difference_as_percent_of_the_mean_size": 7.7, "mean_absolute_difference_in_changes_between_members_as_percent_of_their_mean_size": 16.5}}}, {"quantity": "the wurtzite phase's e33, in C/m²", "methods_and_checks": ["DFT, for one domain at 0 K, from structures that the learned potential PET-MAD proposed. Each functional has its own relaxations. Against measurements, the constants e of stress-free cells in r²SCAN+rVV10 had errors of −13 to +24% (14 values) in AlN and its alloys."], "members": [{"member": "n = 0 (Al32Sc16N48)", "r²SCAN+rVV10": 2.52, "r²SCAN": 2.42, "PBEsol": 2.69, "LDA": 2.86}, {"member": "n = 4 (Al28Sc16B4N48)", "r²SCAN+rVV10": 2.14, "r²SCAN": 2.04, "PBEsol": 2.34, "LDA": 2.58}, {"member": "n = 8 (Al24Sc16B8N48)", "r²SCAN+rVV10": 2.5, "r²SCAN": 2.38, "PBEsol": 2.71, "LDA": 2.88}], "agreement": {"margin": 0.015, "all methods": {"on_each_member's_sign": {"agree": 3, "disagree": 0}, "on_each_pair's_order": {"agree": 2, "disagree": 1}}, "r²SCAN against r²SCAN+rVV10": {"on_each_member's_sign": {"agree": 3, "disagree": 0}, "on_each_pair's_order": {"agree": 3, "disagree": 0}, "mean_difference": -0.107, "mean_absolute_difference_as_percent_of_the_mean_size": 4.5, "mean_absolute_difference_in_changes_between_members_as_percent_of_their_mean_size": 5.3}, "PBEsol against r²SCAN+rVV10": {"on_each_member's_sign": {"agree": 3, "disagree": 0}, "on_each_pair's_order": {"agree": 2, "disagree": 1}, "mean_difference": 0.193, "mean_absolute_difference_as_percent_of_the_mean_size": 8.1, "mean_absolute_difference_in_changes_between_members_as_percent_of_their_mean_size": 10.5}, "LDA against r²SCAN+rVV10": {"on_each_member's_sign": {"agree": 3, "disagree": 0}, "on_each_pair's_order": {"agree": 2, "disagree": 1}, "mean_difference": 0.387, "mean_absolute_difference_as_percent_of_the_mean_size": 16.2, "mean_absolute_difference_in_changes_between_members_as_percent_of_their_mean_size": 26.3}}}, {"quantity": "the wurtzite phase's d33 with its plane clamped, in pm/V", "methods_and_checks": ["DFT, for one domain at 0 K, from structures that the learned potential PET-MAD proposed. Each functional has its own relaxations. Against measurements, the constants d of stress-free cells in r²SCAN+rVV10 had errors of −22 to +28% (9 values) in AlN and its alloys."], "members": [{"member": "n = 0 (Al32Sc16N48)", "r²SCAN+rVV10": 12.06, "r²SCAN": 11.35, "PBEsol": 14.55, "LDA": 15.35}, {"member": "n = 4 (Al28Sc16B4N48)", "r²SCAN+rVV10": 10.96, "r²SCAN": 10.39, "PBEsol": 13.7, "LDA": 14.57}, {"member": "n = 8 (Al24Sc16B8N48)", "r²SCAN+rVV10": 12.18, "r²SCAN": 11.5, "PBEsol": 14.79, "LDA": 15.41}], "agreement": {"margin": 0.05, "all methods": {"on_each_member's_sign": {"agree": 3, "disagree": 0}, "on_each_pair's_order": {"agree": 3, "disagree": 0}}, "r²SCAN against r²SCAN+rVV10": {"on_each_member's_sign": {"agree": 3, "disagree": 0}, "on_each_pair's_order": {"agree": 3, "disagree": 0}, "mean_difference": -0.653, "mean_absolute_difference_as_percent_of_the_mean_size": 5.6, "mean_absolute_difference_in_changes_between_members_as_percent_of_their_mean_size": 11.5}, "PBEsol against r²SCAN+rVV10": {"on_each_member's_sign": {"agree": 3, "disagree": 0}, "on_each_pair's_order": {"agree": 3, "disagree": 0}, "mean_difference": 2.61, "mean_absolute_difference_as_percent_of_the_mean_size": 22.3, "mean_absolute_difference_in_changes_between_members_as_percent_of_their_mean_size": 20.5}, "LDA against r²SCAN+rVV10": {"on_each_member's_sign": {"agree": 3, "disagree": 0}, "on_each_pair's_order": {"agree": 3, "disagree": 0}, "mean_difference": 3.38, "mean_absolute_difference_as_percent_of_the_mean_size": 28.8, "mean_absolute_difference_in_changes_between_members_as_percent_of_their_mean_size": 31.1}}}, {"quantity": "the wurtzite phase's thickness coupling kt², in %", "methods_and_checks": ["DFT, for one domain at 0 K, from structures that the learned potential PET-MAD proposed. Each functional has its own relaxations. Against measurements, the coupling of stress-free cells in r²SCAN+rVV10 had errors of −4 to +94% (7 values) in AlN and its alloys."], "members": [{"member": "n = 0 (Al32Sc16N48)", "r²SCAN+rVV10": 21.0, "r²SCAN": 19.4, "PBEsol": 24.1, "LDA": 26.5}, {"member": "n = 4 (Al28Sc16B4N48)", "r²SCAN+rVV10": 13.6, "r²SCAN": 12.7, "PBEsol": 16.5, "LDA": 18.8}, {"member": "n = 8 (Al24Sc16B8N48)", "r²SCAN+rVV10": 17.2, "r²SCAN": 15.7, "PBEsol": 20.1, "LDA": 22.1}], "agreement": {"margin": 0.15, "all methods": {"on_each_member's_sign": {"agree": 3, "disagree": 0}, "on_each_pair's_order": {"agree": 3, "disagree": 0}}, "r²SCAN against r²SCAN+rVV10": {"on_each_member's_sign": {"agree": 3, "disagree": 0}, "on_each_pair's_order": {"agree": 3, "disagree": 0}, "mean_difference": -1.33, "mean_absolute_difference_as_percent_of_the_mean_size": 7.7, "mean_absolute_difference_in_changes_between_members_as_percent_of_their_mean_size": 9.5}, "PBEsol against r²SCAN+rVV10": {"on_each_member's_sign": {"agree": 3, "disagree": 0}, "on_each_pair's_order": {"agree": 3, "disagree": 0}, "mean_difference": 2.97, "mean_absolute_difference_as_percent_of_the_mean_size": 17.2, "mean_absolute_difference_in_changes_between_members_as_percent_of_their_mean_size": 2.7}, "LDA against r²SCAN+rVV10": {"on_each_member's_sign": {"agree": 3, "disagree": 0}, "on_each_pair's_order": {"agree": 3, "disagree": 0}, "mean_difference": 5.2, "mean_absolute_difference_as_percent_of_the_mean_size": 30.1, "mean_absolute_difference_in_changes_between_members_as_percent_of_their_mean_size": 8.1}}}, {"quantity": "the wurtzite phase's C33, in GPa", "methods_and_checks": ["DFT, for one domain at 0 K, from structures that the learned potential PET-MAD proposed. Each functional has its own relaxations. Against measurements, the stiffness of stress-free cells in r²SCAN+rVV10 had errors of −16 to +14% (19 values) in AlN and its alloys."], "members": [{"member": "n = 0 (Al32Sc16N48)", "r²SCAN+rVV10": 209.0, "r²SCAN": 213.0, "PBEsol": 185.0, "LDA": 187.0}, {"member": "n = 4 (Al28Sc16B4N48)", "r²SCAN+rVV10": 196.0, "r²SCAN": 197.0, "PBEsol": 171.0, "LDA": 177.0}, {"member": "n = 8 (Al24Sc16B8N48)", "r²SCAN+rVV10": 205.0, "r²SCAN": 207.0, "PBEsol": 183.0, "LDA": 187.0}], "agreement": {"margin": 1.5, "all methods": {"on_each_member's_sign": {"agree": 3, "disagree": 0}, "on_each_pair's_order": {"agree": 2, "disagree": 0, "too_close_to_tell": 1}}, "r²SCAN against r²SCAN+rVV10": {"on_each_member's_sign": {"agree": 3, "disagree": 0}, "on_each_pair's_order": {"agree": 3, "disagree": 0}, "mean_difference": 2.33, "mean_absolute_difference_as_percent_of_the_mean_size": 1.1, "mean_absolute_difference_in_changes_between_members_as_percent_of_their_mean_size": 23.1}, "PBEsol against r²SCAN+rVV10": {"on_each_member's_sign": {"agree": 3, "disagree": 0}, "on_each_pair's_order": {"agree": 3, "disagree": 0}, "mean_difference": -23.7, "mean_absolute_difference_as_percent_of_the_mean_size": 11.6, "mean_absolute_difference_in_changes_between_members_as_percent_of_their_mean_size": 23.1}, "LDA against r²SCAN+rVV10": {"on_each_member's_sign": {"agree": 3, "disagree": 0}, "on_each_pair's_order": {"agree": 2, "disagree": 0, "too_close_to_tell": 1}, "mean_difference": -19.7, "mean_absolute_difference_as_percent_of_the_mean_size": 9.7, "mean_absolute_difference_in_changes_between_members_as_percent_of_their_mean_size": 30.8}}}]}